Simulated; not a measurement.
{"formula": "BiCdInBr6", "space_group": "P-31c", "property": "relaxed structure and formation energy", "method": {"name": "r²SCAN+rVV10", "program": "dft"}, "notes": ["A learned potential took the relaxation's first steps, and DFT finished it. No distortion of lower symmetry was looked for, except any that an order of spins or orbitals brings, so the crystal may be unstable against one.", "The values with spin–orbit coupling rest on a further run, with no atom moved. All the others leave it out. In our tests on four compounds of Pb, formation energies lay 0.12 eV per atom below measured enthalpies on average without the coupling, and 0.03 below with it.", "The hull is built from a list of measured and predicted phases of these elements, in the same method. Most of those were relaxed by a learned potential and then loosely by DFT, which in a few left the potential's cell as it was.", "Without spin–orbit coupling, which lowers free atoms of Tl, Pb, Bi and Po, the cohesive energy is too high.", "Through its 6 Br, Bi shares edges with 3 Cd, and corners with 6 In. Through its 6 Br, Cd shares edges with 3 Bi, and corners with 6 In. Through its 6 Br, In shares corners with 6 Bi and 6 Cd.", "Our list of phases has no other structure of this formula, so none was compared.", "Without spin–orbit coupling, the gap in r²SCAN+rVV10 of a compound of Pb, Bi or Po can be far wider than the real one, as it is in PbTe and Bi₂Te₃.", "With spin–orbit coupling a gap in r²SCAN+rVV10 is usually too narrow, so it needn't be nearer the real one than the gap without."], "values": {"formation_energy_eV_per_atom": -0.851, "energy_above_hull_meV_per_atom": 66, "cohesive_energy_eV_per_atom": 2.56, "band_gap_eV": 2.49, "gap_is_direct": false, "least_direct_gap_eV": 2.62, "density_g_per_cm3": 4.85, "volume_Å3_per_atom": 34.85, "magnetic_order": "none", "formation_energy_with_spin_orbit_eV_per_atom": -0.807, "band_gap_with_spin_orbit_eV": 1.56, "least_direct_gap_with_spin_orbit_eV": 1.65, "dimensions_of_bonding": 3, "is_polar": false, "nearest_neighbours_Å": {"Cd–Br": 2.78, "Bi–Br": 2.87, "In–Br": 3.22}, "neighbours": {"Bi": "6 Br at 2.87 Å [BiBr₆ octahedron, angles 83 to 97°]", "Cd": "6 Br at 2.78 Å [CdBr₆ octahedron, angles 86 to 97°]", "In": "6 Br at 3.22 Å [InBr₆ octahedron]", "Br": "1 Cd at 2.78 Å, 1 Bi at 2.87 Å and 1 In at 3.22 Å"}, "lowest_mixture_of_other_formulas": [{"formula": "InBr3", "space_group": "C2/m", "share_of_atoms": 0.444, "formation_energy_eV_per_atom": -1.007, "structure_is_from": "the Materials Project"}, {"formula": "CdBr2", "space_group": "P6_3mc", "share_of_atoms": 0.333, "formation_energy_eV_per_atom": -1.048, "structure_is_from": "the Materials Project"}, {"formula": "BiBr3", "space_group": "C2/m", "share_of_atoms": 0.148, "formation_energy_eV_per_atom": -0.814, "structure_is_from": "the Materials Project"}, {"formula": "Bi", "share_of_atoms": 0.074}], "energy_above_that_mixture_meV_per_atom": 66}, "structure": {"cell": {"a": 7.234, "c": 13.844}, "sites": [["Bi", "2c", "1/3", "2/3", 0.25], ["Cd", "2d", "2/3", "1/3", 0.25], ["In", "2b", 0, 0, 0], ["Br", "12i", 0.0097, 0.3712, 0.6314]], "relaxed_in": "r²SCAN+rVV10", "before_relaxation": {"source": "a calculated one from the Alexandria database", "space_group": "P-31c", "cell": {"a": 7.35, "c": 14.472}, "sites": [["Bi", "2c", "1/3", "2/3", 0.25], ["Cd", "2d", "2/3", "1/3", 0.25], ["In", "2b", 0, 0, 0], ["Br", "12i", 0.0078, 0.3685, 0.6364]]}}, "notes_on_the_results": {"notes": ["The formation energy is relative to rhombohedral Bi, hcp Cd, fcc In and solid Br₂.", "No moments survive from a start with parallel spins.", "The band gap is indirect, from a point near k = (0.33, 0.33, 0.33) to a point near k = (0.48, −0.24, 0.26). At their nearest, the two edges' k-points lie 0.25 Å⁻¹ apart. The least direct gap lies at a point near k = (0.33, 0.33, 0.22). Here k is in the reciprocal axes of the conventional cell."], "on_the_method": {"known_error": "On compounds with a large volume per atom in our tests, it missed measured formation enthalpies by 0.06 eV per atom and volumes by 1.7% on average. Its competing phases and elements may have used any of our builds. Put on one zero, their energies agreed within 0.13 meV per atom in nine of ten, but about one magnetic run in fifty ended in another state."}}, "run_times": {"relaxation_and_ground_state": ["The learned potential PET-MAD, first guess at the structure, which DFT may not use (18 atoms): 12 s on 4 vCPUs (AMD EPYC).", "r²SCAN+rVV10 single point (18 atoms, 32 k-points, spin-polarised): 13 s on 16 vCPUs (Intel Xeon).", "r²SCAN+rVV10 single point (18 atoms, 12 k-points): 9 s on 4 vCPUs (Intel Xeon).", "r²SCAN+rVV10 relaxation, 2 runs (18 atoms): 12 s (75 k-points, 2 steps) and 20 s (32 k-points, 7 steps) on 16 vCPUs (Intel Xeon).", "r²SCAN+rVV10 single point with band energies, 3 runs (18 atoms, 32 k-points): from 17 s (bands at 30 k-points) to 34 s (bands at 39 k-points) on 16 vCPUs (Intel Xeon), summing to 68 s.", "r²SCAN+rVV10+SOC single point with band energies, 2 runs (18 atoms, 12 k-points): 9 s (bands at 10 k-points) and 13 s (with a search for the band edges over many further k-points) on 16 vCPUs (AMD EPYC).", "Together these used 37 vCPU-minutes."]}}